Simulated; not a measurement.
{"formula": "PtAg2Au9", "space_group": "P4/mmm", "property": "optical response and colour of a metal", "method": {"name": "r²SCAN", "program": "dft", "known_error": "In our tests on 21 metals, its reflectance near 633 nm missed the measured one by 4 percentage points in the median, but by 19 to 28 in copper, TiN and AuAl₂, and in an earlier test by 38 in VN."}, "notes": ["The spectrum is that of independent particles, without local fields or spin–orbit coupling. The free electrons' damping isn't calculated, but taken as 0.1 eV. The transitions between bands are smeared by 0.1 eV, and their lifetimes, which would smooth peaks and dips, are left out.", "A reflectance is a flat surface's at normal incidence, and the colour is that of its mirror reflection in daylight. They and ε are means over polarisations. The film is free-standing and has that mean ε, and the sunlight is AM1.5G. The sphere is far smaller than the wavelength, and a value for a range is a mean over photon energy.", "r²SCAN puts the filled d bands of Au too high, so any transitions from them begin too low, in a true metal by some tenths of an eV.", "The lowest plasmon is taken as the first energy at which ε₁ rises through zero with an ε₂ under 2, or under 5 if that zero is sharp."], "values": {"unscreened_plasma_energy_of_free_electrons_eV": 6.6, "polarisation_of_plasmon_and_onset": "none, as they are those of the mean ε", "lowest_plasmon_eV": null, "interband_onset_eV": null, "reflectance_percent": {"450 nm": 50, "550 nm": 59, "633 nm": 70, "650 nm": 72}, "permittivity_at_633_nm": {"ε1": -9.9, "ε2": 8.2}, "interband_ε2": {"0.5 eV": 65, "0.75 eV": 32, "1 eV": 13, "1.25 eV": 8.4, "1.5 eV": 7.9, "2 eV": 7.6, "3 eV": 7.6, "5 eV": 4.9}, "plasmonic_quality_−ε1/ε2_at_633_nm": 1.2, "colour_CIELAB": {"L*": 82, "a*": 4, "b*": 10, "C*": 11}, "sunlight_absorbed_by_an_opaque_piece_percent": 25, "daylight_through_a_10_nm_film_percent": 42, "width_of_hyperbolic_range_eV": 0.0, "absorption_of_a_small_sphere_in_water_um2_per_um3": {"400 to 700 nm": 28, "700 to 1350 nm": 2.7}, "mean_interband_ε2_from_800_to_2500_nm": 20}, "structure": {"cell": {"a": 4.11, "c": 12.266}, "sites": [["Pt", "1a", 0, 0, 0], ["Ag", "2g", 0, 0, 0.3309], ["Au", "1c", 0.5, 0.5, 0], ["Au", "2e", 0, 0.5, 0.5], ["Au", "2h", 0.5, 0.5, 0.3318], ["Au", "4i", 0, 0.5, 0.1638]], "relaxed_in": "r²SCAN", "starting_structure": "a calculated one from the Alexandria database"}, "ground_state": {"method": "r²SCAN", "program": "dft", "energy_above_hull_meV_per_atom": 9, "magnetic_order": "none"}, "notes_on_the_results": {"notes": ["The mean ε₁ first rises through zero at 5.58 eV, but with an ε₂ of 4.4 that is too damped to count as a plasmon. With such a loss a zero counts only if its width is under a fifth of its energy, and this one's width is more than that energy. The mean ε has no plasmon up to 24 eV.", "The mean ε₂ of the transitions between bands is already over 1 at 0.3 eV, the lowest energy that is looked at, so no onset is given.", "At 633 nm, depending on the polarisation, it reflects 72% across c and 66% along c, a contrast of 6 points.", "The absorption of a small sphere of it in water has no strong, clear peak between 0.5 and 5 eV, but rises to 74 μm² per μm³ by 5 eV. The sphere's plasmon needs ε₁ near −3.5 and a small ε₂.", "From 5.42 eV to 5.66 eV, ε₁ is negative for one polarisation and positive for another. But to count as hyperbolic it has to be larger in size than ε₂ in both, and no such range is 0.05 eV wide. Within that stretch it comes nearest at 5.51 eV, where ε is −0.09 + 4.5i across c and 0.09 + 4.3i along c."]}, "run_times": {"this_property": ["r²SCAN single point with independent-particle optics (12 atoms, 288 k-points, 185 bands, k·p interpolation between the k-points): 4.2 min on 4 vCPUs (Intel Xeon)."]}}